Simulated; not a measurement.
{"formula": "Ca2Cu5Al12", "space_group": "R-3m", "property": "orbital make-up of the electronic states", "method": {"name": "r²SCAN, with Löwdin's projections of the states", "program": "our DFT code", "known_error": "In our tests on 61 crystals, our DFT code and VASP agreed within 0.05 eV on a centre and 1 point on a share nine times in ten, but another choice of orbitals often changes a share by 10 to 60% of itself, and typically moves a centre by 0.1 eV, or by 0.3 for an early metal's d and 0.7 for a metal's p."}, "notes": ["Our DFT code projects the states on free atoms' orbitals, made orthogonal by Löwdin's method, and our own script averages over energy, so counts and shares are approximate.", "A shell's centre is the mean energy of the middle 80% of its filled states, over all its element's atoms, and its marks are the means around their 10% and 90% points. Its count includes its share of the bonds, so a formally empty shell has one too.", "Energies are from the Fermi level, and states are counted down to −12 eV, or −17 for Al 3p. A shell may have gaps between its marks, so its centre is a mean and needn't be a level. Weight in a distant band can pull a mark far out, and the centre too.", "Densities of states are of both spins, and are converged to about 5%, except beside narrow peaks and in dips. Those at the Fermi level are averaged over about 0.1 eV, so beside a steep edge they take in its tail.", "The empty d shell of Ca is projected on for the shares, and not for the counts.", "The d shell of Ca is wide enough to take in part of the neighbours' states, so its weight at the Fermi level can be too high."], "caution": "Some of these results are doubtful; see the notes after them.", "structure": {"cell": {"a": 8.983, "c": 13.242}, "sites": [["Ca", "6c", 0, 0, 0.3434], ["Cu", "6c", 0, 0, 0.0982], ["Cu", "9d", 0.5, 0, 0.5], ["Al", "18f", 0.2886, 0, 0], ["Al", "18h", 0.1605, 0.8395, 0.1807]], "relaxed_in": "r²SCAN", "starting_structure": "a calculated one from the Alexandria database"}, "values": {"filled_shells": {"Cu 3d": {"electrons_per_atom": 9.7, "centre_eV": -4.02, "lower_mark_eV": -5.1, "upper_mark_eV": -2.8}, "Al 3p": {"electrons_per_atom": 2.5, "centre_eV": -4.1, "lower_mark_eV": -8.3, "upper_mark_eV": -1.0}}, "states_at_the_fermi_level_per_eV_per_atom": 0.33, "mean_states_per_eV_per_atom_in_ranges_from_the_fermi_level": {"−1.5 to 0 eV": 0.29, "−0.3 to 0 eV": 0.3, "0 to 0.3 eV": 0.33, "0 to 1.5 eV": 0.38}, "shares_at_the_fermi_level_percent": {"Al 3p": 45, "Ca 3d": 8, "Cu 3d": 7, "the rest": 40}, "states_at_the_fermi_level_per_eV_per_atom_of_its_element": {"Ca 3d": 0.26, "Cu 3d": 0.089, "Al 3p": 0.23}}, "ground_state": {"method": "r²SCAN", "program": "our DFT code", "energy_above_hull_meV_per_atom": 89, "magnetic_order": "none"}, "notes_on_the_results": {"notes": ["Within 1.5 eV of the Fermi level the density of states, per eV and atom and averaged over about 0.1 eV, is highest (0.47) at the upper end of that range. Within 1.5 eV of the Fermi level it is lowest (0.18) at −0.45 eV.", "The rest of the states lies in shells that aren't named, such as most elements' outer s, or in no orbital, as between the atoms. At the Fermi level it is so large that the named shells are a poor description. Most metals' empty p shells aren't projected on, so their neighbours' counts and shares take in part of that weight."]}, "run_times": {"this_property": ["Our DFT code, r²SCAN single point with density of states, 2 runs (19 atoms, 6×6×6 k-mesh, 10×10×10 k-mesh for the density of states): 18 to 48 s each on 16 vCPUs.", "Of these, the runs added for the analysis of the shells (methods run: r²SCAN) used 13 vCPU-minutes.", "Of these, the runs added for the analysis of the Fermi level (methods run: r²SCAN) used 4.8 vCPU-minutes.", "A calculation may also rest on runs that weren't added for it."]}}